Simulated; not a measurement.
{"formula": "C22H12N2", "space_group": "P2_1/c", "property": "refractive index and optical absorption", "method": {"name": "r²SCAN+rVV10 by independent particles, moved to HSE06's gap, without excitons, local fields, phonons or spin–orbit coupling", "program": "dft", "known_error": "In our tests on three crystals of molecules or rare-gas atoms the refractive index was 6 to 9% too high, partly because their relaxed cells are denser than the measured ones."}, "notes": ["Local fields, which are strong in a molecule or a molecular ion, would lower the index most along its bonds, and can halve the birefringence.", "The onsets rest on HSE06's gap, which is too narrow in such crystals, and leave out excitons, which lower a real edge and so take back much of that error, or reverse it. In our two tests, that gap lay 0.3 and 0.4 eV above the measured edge of absorption."], "caution": "The crystal's structure or ground state is in some doubt; see the notes after the results.", "values": {"refractive_index_at_long_wavelengths": 2.16, "electronic_permittivity": 4.66, "refractive_index_at_589_nm": 2.48, "refractive_index_at_589_nm_by_polarisation": {"at 25° from a": 1.58, "at 48° from c": 2.61, "along b": 3.02}, "birefringence_at_long_wavelengths": 0.969, "birefringence_at_589_nm": 1.436, "abbe_number": null, "onset_of_direct_absorption_at_1_per_μm_eV": 2.65, "onset_above_band_gap_eV": 0.28, "onset_of_direct_absorption_at_10_per_μm_eV": 2.66, "direct_absorption_at_589_nm_per_μm": 0, "efficiency_of_an_ideal_solar_cell_0.5_μm_thick_by_direct_absorption_percent": 8.1}, "structure": {"cell": {"a": 3.684, "b": 25.233, "c": 8.166, "beta": 112.29}, "sites": [["C", "4e", 0.0782, 0.0674, 0.1505], ["C", "4e", 0.1146, 0.1625, 0.1311], ["C", "4e", 0.0709, 0.0227, 0.5433], ["C", "4e", 0.2002, 0.0642, 0.6208], ["C", "4e", 0.2425, 0.1164, 0.2243], ["C", "4e", 0.1818, 0.6606, 0.5405], ["C", "4e", 0.248, 0.1604, 0.6258], ["C", "4e", 0.209, 0.5646, 0.5163], ["C", "4e", 0.3626, 0.1116, 0.7087], ["C", "4e", 0.3244, 0.707, 0.641], ["C", "4e", 0.3434, 0.6111, 0.6158], ["H", "4e", 0.0247, 0.1619, 0.4929], ["H", "4e", 0.1801, 0.0317, 0.2279], ["H", "4e", 0.2351, 0.201, 0.1837], ["H", "4e", 0.2012, 0.745, 0.5835], ["H", "4e", 0.3376, 0.5269, 0.5722], ["H", "4e", 0.4708, 0.1169, 0.3556], ["N", "4e", 0.3996, 0.2072, 0.6986]], "relaxed_in": "r²SCAN+rVV10", "starting_structure": "a measured one from the Crystallography Open Database"}, "ground_state": {"method": "r²SCAN+rVV10", "program": "dft", "energy_above_hull_meV_per_atom": 292, "magnetic_order": "none"}, "notes_on_the_results": {"notes": ["Every transition is moved up by 0.57 eV, which makes the least direct gap 2.65 eV, as in HSE06. The band gap in HSE06 is 2.37 eV, and without phonons nothing is absorbed between the two.", "The transition across r²SCAN+rVV10's least direct gap, at Γ, is allowed: its Kane energy 2|p|²/m is 1.58 eV, as a mean over polarisations. Several states lie at each end, and the Kane energy is summed over those at one end.", "Some polarisation reaches 1 per μm at 2.65 eV, and at 3.43 eV all of them do, a spread of 0.77 eV. The first polarisation lies at 52° from a and the last at 6° from a, 58° apart.", "Up to 10 eV, the mean ε₂, smoothed by 0.1 eV, has 5 peaks, of which the lowest in energy and the most prominent are 9.1 at 3.0 eV, 5.1 at 4.3 eV, 7.2 at 5.0 eV and 5.8 at 5.9 eV.", "The mean index rises by 0.6666 from 656 to 486 nm, for an Abbe number of 2.2, which doesn't count, since the crystal absorbs at or near those wavelengths.", "Sunlight (AM1.5G) offers 7.9 mA/cm² above the band gap of 2.37 eV, of which a film 500 nm thick on a mirror, with no reflection at its front, absorbs 4.3 by direct transitions. With only the radiative loss of a perfect absorber with that gap, a film's efficiency would be 8.1%.", "The remaining notes are on the crystal's structure and ground state.", "Its volume ends 7% smaller than in the measured structure from which it began. The calculation leaves out thermal and zero-point expansion.", "In our tests on crystals of molecules, so narrow a gap in r²SCAN+rVV10 was typically 25 to 40% narrower than HSE06's, which may itself be too narrow."]}, "run_times": {"this_property": ["HSE06 single point with band energies (72 atoms, 18 k-points, bands at 7 k-points): 21 s on 32 vCPUs (AMD EPYC).", "r²SCAN+rVV10 single point with independent-particle optics (72 atoms, 28 k-points, 14-point k-mesh for the optics, 282 bands, k·p interpolation between the k-points): 44 s on 16 vCPUs (Intel Xeon).", "r²SCAN+rVV10 single point with independent-particle optics (72 atoms, 28 k-points, 1 k-point for the optics, 93 empty bands): 46 s on 16 vCPUs (Intel Xeon).", "Together these used 35 vCPU-minutes."]}}